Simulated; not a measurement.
{"formula": "Ru2TiSn", "space_group": "Fm-3m", "property": "point defect", "of": {"defect": "As on Sn's site"}, "method": {"name": "r²SCAN supercell at one k-point, searched from several starting structures in PBEsol, corrected for its size, and set against HSE06's band edges", "program": "VASP 6.6.1, with our DFT code for the band edges and the permittivity, and pydefect 0.10.1 for the correction"}, "notes": ["Only the nearest neighbours are listed, so longer bonds may be left out.", "The remaining notes are on the crystal's structure and ground state.", "In an intermetallic compound, boride, carbide or silicide of a transition metal, the gap in r²SCAN can be too wide as well as too narrow."], "caution": "Some of these results are doubtful; see the notes after them.", "structure": {"cell": {"a": 6.252}, "sites": [["Ru", "8c", 0.25, 0.25, 0.25], ["Ti", "4a", 0, 0, 0], ["Sn", "4b", 0.5, 0.5, 0.5]], "relaxed_in": "r²SCAN", "starting_structure": "a calculated one from the Materials Cloud three-dimensional crystals database, as copied in the data set Massive Atomic Diversity"}, "values": {"host_band_gap_eV": 0.67, "stable_charges": [1, 0], "further_charges_may_be_stable": true, "transition_levels": [{"charges": "+1/0", "above_valence_band_eV": 0.67, "below_conduction_band_eV": 0.0, "kind": "shallow donor"}], "formation_energy_with_fermi_level_at_valence_band_top_eV": {"+1": 0.34, "0": 1.01}, "formation_energy_with_fermi_level_in_mid_gap_eV": 0.68, "growth_for_these_energies": {"favours_the_defect": "most", "chemical_potentials_from_elements_at_0_K_eV": {"As": -0.8, "Sn": -0.91}, "in_equilibrium_with": ["elemental Ru", "solid TiRu from the Materials Project", "solid Ti₅Ru₆As₆ from our own calculations"]}}, "ground_state": {"method": "r²SCAN", "program": "our DFT code", "energy_above_hull_meV_per_atom": 0, "magnetic_order": "none"}, "notes_on_the_results": {"notes": ["Charges from +1 to −1 were calculated, in a supercell of 52 atoms whose images lie 9.9 Å apart. There, at one mean-value k-point, away from Γ, VASP relaxed ten defect structures with PBEsol, and then, with r²SCAN, the best at each charge that the defect held. A relaxation stops, often at its first step in the second functional, once it is predicted to gain under 4 meV more in the first or 8 meV in the second, and that gain is counted. One that runs out of steps may have up to 50 meV left. The size correction (after Kumagai and Oba) uses a static permittivity of 58, from our DFT code's perturbation theory with r²SCAN. That functional gives this crystal a direct gap of only 0.23 eV, so the permittivity is a rough one, from a coarse k-mesh that avoids the points of high symmetry.", "Aligned by the mean electrostatic potential, HSE06's valence-band top lies 0.22 eV below r²SCAN's, and its conduction-band bottom 0.29 eV above r²SCAN's, whose gap is 0.16 eV with the supercell's settings. These values leave out spin–orbit coupling, which hardly changes the ground state's gap. Unless it is said below, a deep level stays put while those edges move, so its depth changes by that edge's shift.", "The level (+1/0) is shallow: no deeper state of its electron was found by a search that began in PBEsol, and a hydrogen-like model with a calculated band mass of 0.69 free-electron masses binds it by under 0.01 eV.", "At a charge of +1, it has 8 Ru at 2.63 Å and 6 Ti at 3.13 Å, where Sn had 8 Ru at 2.71 Å and 6 Ti at 3.13 Å.", "This method can miss carriers that trap themselves on low-spin Co in its oxides, so it may miss one on Ru here, and a shallow level may in truth be deep. At a charge of −1 the extra electrons spread widely from each of the search's usual starting structures that settled in PBEsol, whose conduction band lies too low. So four distorted starting structures were relaxed again at a k-point where that band lies 0.22 eV higher. None gave a settled structure with those electrons localised in the gap. A DX centre isn't ruled out."], "on_the_method": {"known_error": "Twenty donors' levels were 0.15 eV from measured ones on average, but the seven deeper than 0.1 eV were 0.4 off and the worst 1.4; formation energies were 0.5 eV off for Schottky and Frenkel pairs, nearly all in halides, and a like calculation of neutral oxygen vacancies was 0.8 eV off."}}, "run_times": {"this_property": ["Our DFT code, r²SCAN single point (4 atoms, 5×5×5 k-mesh): 4 s on 4 vCPUs (Intel Xeon Platinum 8259CL).", "Our DFT code, HSE06 single point (4 atoms, 6×6×6 k-mesh): 9 s on 16 vCPUs (AMD EPYC).", "Our DFT code, HSE06 single point with band energies (4 atoms, 6×6×6 k-mesh, bands at 2 k-points): 22 s on 16 vCPUs (AMD EPYC).", "Our DFT code, r²SCAN single point with band energies (4 atoms, 7×7×7 k-mesh, bands at 4 k-points): 4 s on 4 vCPUs (AMD EPYC).", "Our DFT code, r²SCAN DFPT permittivity and Born charges with their ground state (4 atoms, 5×5×5 k-mesh): 42 s on 4 vCPUs (AMD EPYC).", "Our DFT code, r²SCAN DFPT Γ-point phonons with their ground state (4 atoms, 5×5×5 k-mesh): 69 s on 4 vCPUs (AMD EPYC).", "pydefect, finite-size charge corrections, 9 runs: 2 to 3 s each on 4 vCPUs (AMD EPYC), summing to 23 s.", "Its runs, timed or not, include those on the perfect crystal, and any on an element, but not those behind its hull of competing phases."]}}